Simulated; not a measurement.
{"formula": "BaPtSn2Si", "space_group": "I4mm", "property": "orbital make-up of the electronic states", "method": {"name": "r²SCAN, with Löwdin's projections of the states", "program": "our DFT code", "known_error": "In our tests on 61 crystals, our DFT code and VASP agreed within 0.05 eV on a centre and 1 point on a share nine times in ten, but another choice of orbitals often changes a share by 10 to 60% of itself, and typically moves a centre by 0.1 eV, or by 0.3 for an early metal's d and 0.7 for a metal's p."}, "notes": ["Our DFT code projects the states on free atoms' orbitals, made orthogonal by Löwdin's method, and our own script averages over energy, so counts and shares are approximate.", "A shell's centre is the mean energy of the middle 80% of its filled states, over all its element's atoms, and its marks are the means around their 10% and 90% points. Its count includes its share of the bonds, so a formally empty shell has one too.", "Energies are from the Fermi level, and states are counted down to −12 eV, or −17 for Ba 5p, Sn 5s, Sn 5p and Si 3p. A shell may have gaps between its marks, so its centre is a mean and needn't be a level. Weight in a distant band can pull a mark far out, and the centre too.", "Densities of states are of both spins, and are converged to about 5%, except beside narrow peaks and in dips. Those at the Fermi level are averaged over about 0.1 eV, so beside a steep edge they take in its tail.", "The rest of the states lies in shells that aren't named, such as most elements' outer s, or in no orbital, as between the atoms. Most metals' empty p shells aren't projected on, so their neighbours' counts and shares take in part of that weight.", "The empty d shell of Ba is projected on for the shares, and not for the counts.", "The d shell of Ba is wide enough to take in part of the neighbours' states, so its weight at the Fermi level can be too high.", "These states are calculated without spin–orbit coupling, which would split Ba 5p, Pt 5d and Sn 5p."], "values": {"filled_shells": {"Ba 5p": {"electrons_per_atom": 6.0, "centre_eV": -13.62, "lower_mark_eV": -13.8, "upper_mark_eV": -12.5}, "Pt 5d": {"electrons_per_atom": 9.1, "centre_eV": -3.75, "lower_mark_eV": -5.3, "upper_mark_eV": -2.2}, "Sn 5s": {"electrons_per_atom": 1.6, "centre_eV": -7.21, "lower_mark_eV": -10.1, "upper_mark_eV": -1.9}, "Sn 5p": {"electrons_per_atom": 2.8, "centre_eV": -3.3, "lower_mark_eV": -8.4, "upper_mark_eV": -0.7}, "Si 3p": {"electrons_per_atom": 3.0, "centre_eV": -3.11, "lower_mark_eV": -7.4, "upper_mark_eV": -0.7}}, "states_at_the_fermi_level_per_eV_per_atom": 0.3, "mean_states_per_eV_per_atom_in_ranges_from_the_fermi_level": {"−1.5 to 0 eV": 0.44, "−0.3 to 0 eV": 0.3, "0 to 0.3 eV": 0.3, "0 to 1.5 eV": 0.27}, "shares_at_the_fermi_level_percent": {"Sn 5p": 35, "Si 3p": 24, "Ba 5d": 13, "Pt 5d": 12, "Sn 5s": 7, "the rest": 9}, "states_at_the_fermi_level_per_eV_per_atom_of_its_element": {"Ba 5d": 0.2, "Pt 5d": 0.19, "Sn 5s": 0.054, "Sn 5p": 0.26, "Si 3p": 0.36}}, "structure": {"cell": {"a": 4.768, "c": 10.749}, "sites": [["Ba", "2a", 0, 0, 0], ["Pt", "2a", 0, 0, 0.3657], ["Sn", "4b", 0, 0.5, 0.2426], ["Si", "2a", 0, 0, 0.5855]], "relaxed_in": "r²SCAN", "starting_structure": "a calculated one from the Open Quantum Materials Database"}, "ground_state": {"method": "r²SCAN", "program": "our DFT code", "energy_above_hull_meV_per_atom": 48, "magnetic_order": "none"}, "notes_on_the_results": {"notes": ["Within 1.5 eV of the Fermi level the density of states, per eV and atom and averaged over about 0.1 eV, is highest (0.59) at the upper end of that range. Within 1.5 eV of the Fermi level it is lowest (0.16) at +1.00 eV."]}, "run_times": {"this_property": ["Our DFT code, r²SCAN single point with density of states, 2 runs (5 atoms, 8×8×8 k-mesh, 15×15×15 k-mesh for the density of states): 57 to 58 s each on 4 vCPUs (AMD EPYC).", "Of these, the runs added for the analysis of the shells (methods run: r²SCAN) used 3.9 vCPU-minutes.", "Of these, the runs added for the analysis of the Fermi level (methods run: r²SCAN) used 3.8 vCPU-minutes.", "A calculation may also rest on runs that weren't added for it."]}}